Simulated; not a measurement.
{"formula": "Tl2Ni3F8", "space_group": "C2/m", "property": "effective masses", "method": {"name": "r²SCAN+U without spin–orbit coupling or phonons, as the bare bands' conductivity masses, averaged over each edge's carriers at 300 K", "program": "The DFT code and BoltzTraP2 26.3.1"}, "notes": ["The layers lie in the bc plane.", "A carrier's mass is the harmonic mean over directions.", "The distance to the next band is the least at one k-point, among the states within 0.1 eV of the edge.", "A density-of-states mass is that of one band with both spins which would hold as many carriers.", "Spin–orbit coupling on its heavy atoms can change the masses markedly.", "The moments are held in their order, which a real crystal may have lost at 300 K. Another order, even of nearly the same energy, can halve or double a heavy mass.", "These masses can depend strongly on the U, and with the same U two codes differed by a quarter in one of our tests. Real carriers in such a crystal may hop as small polarons, which are left out.", "Coordinates of k are in the reciprocal axes of the conventional cell.", "The remaining notes are on the crystal's structure and ground state.", "In our tests on five chlorides and bromides, the gap in r²SCAN with a U was up to 1.5 eV too narrow. We have tested no fluoride, whose gap may be several eV too narrow.", "With spin–orbit coupling a gap in r²SCAN+U is usually too narrow, so it needn't be nearer the real one than the gap without.", "r²SCAN+U can choose the wrong magnetic order, or give one to a crystal that really has none."], "caution": "Some of these results are doubtful; see the notes after them.", "values": {"electron_mass_mₑ": 1.3, "electron_masses_by_direction_mₑ": {"along b": 0.88, "at 9° from the normal to the ab plane": 1.1, "at 9° from a": 4.1}, "electron_mass_within_layers_mₑ": 0.97, "electron_density_of_states_mass_mₑ": 2.0, "effective_density_of_conduction_states_at_300_K_per_cm3": 7.2e+19, "conduction_bottom_at": "near k = (0.14, 0.37, 0.47)", "distance_to_the_next_conduction_band_of_its_spin_eV": 0.0, "distance_to_the_conduction_bottom_of_the_other_spin_eV": 0.27, "hole_mass_mₑ": 3.1, "hole_masses_by_direction_mₑ": {"at 2° from a": 1.6, "along b": 4.7, "at 2° from the normal to the ab plane": 7.5}, "hole_mass_within_layers_mₑ": 5.0, "hole_density_of_states_mass_mₑ": 2.8, "effective_density_of_valence_states_at_300_K_per_cm3": 1.2e+20, "valence_top_at": "zone-boundary point k = (1, 0, −0.5)", "distance_to_the_next_valence_band_of_its_spin_eV": 0.3, "distance_to_the_valence_top_of_the_other_spin_eV": 0.09}, "structure": {"cell": {"a": 13.456, "b": 6.144, "c": 5.298, "beta": 108.39}, "sites": [["Tl", "4i", 0.2879, 0, 0.83], ["Ni", "2a", 0, 0, 0], ["Ni", "4h", 0, 0.2541, 0.5], ["F", "4i", 0.0815, 0, 0.3988], ["F", "4i", 0.4102, 0, 0.548], ["F", "8j", 0.0823, 0.2269, 0.8843]], "relaxed_in": "r²SCAN+U (U = 2.4 eV on Ni)", "starting_structure": "a calculated one from the Alexandria database"}, "ground_state": {"method": "r²SCAN+U", "program": "dft", "energy_above_hull_meV_per_atom": 33, "magnetic_order": "ferromagnetic", "kind_of_order_is_decided_in_this_method": false}, "notes_on_the_results": {"notes": ["The remaining notes are on the crystal's structure and ground state.", "The magnetic order is undecided, since the lowest states are too close to rank with confidence.", "The gap depends on the order: in r²SCAN+U and on the same k-points, another state, with opposed spins and no net moment, has a gap that is 0.17 eV wider."], "on_the_method": {"known_error": "We have no test on magnets or on bands as narrow as its holes', whose masses depend strongly on the functional and the U, and whose real carriers often hop as small polarons."}}, "run_times": {"this_property": ["r²SCAN+U single point with band energies, 7 runs (13 atoms, 192 k-points, spin-polarised): from 12 s (bands at 72 k-points) to 53 s (bands at 291 k-points) on 16 vCPUs, summing to 3.1 min.", "BoltzTraP2, band interpolation and Boltzmann transport (13 atoms, 9 bands, 629 irreducible k-points): 33 s on 4 vCPUs (AMD EPYC).", "Together these used 52 vCPU-minutes."]}}